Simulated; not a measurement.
{"material": "Pmmn Cu₃Sn(001) on I4₁md NbAs(001)", "family": "joints between two conductors", "design": {"substrate": "NbAs", "film": "Cu3Sn", "fit": 1}, "method": "One abrupt interface between two stoichiometric slabs in vacuum, at 0 K, with the film strained to the substrate. Indices are on the axes of each space group's standard setting. Each crystal was relaxed beforehand in r²SCAN+rVV10 in VASP. The learned potential PET-MAD ranked its faces and endings, and with D3 chose the arrangement, and but for magnetic metals and some other magnets set the film's thinning and inner displacements and each slab's far face, which DFT holds as they are. On earlier builds of our DFT code (PAW, 480 eV, dipole correction), r²SCAN+rVV10 first relaxed up to 6 Å on each side of the interface, and the same atoms of each slab alone, for up to three pairs of endings. The reported pair is the one that then had the highest work of separation less the cost of its two cuts, which is the potential's less what the bare slabs gain in DFT. The (001) of NbAs is cut with its metal outermost. Wherever its bare slab's outer plane isn't yet wholly of As, the method starts that slab again with its outer bilayer slid and turned over, so that each Nb lies over an atom of As in the next bilayer, and each As over one of Nb. The film is then joined to the substrate again. PET-MAD, with D3, tries 48 placings of the two relaxed slabs as rigid bodies, and r²SCAN+rVV10 relaxes the best. That cell ends 0.27 J/m² above the first, so the first is reported. In the reported joined cell, NbAs's outer plane is still wholly of Nb. The other bare slab is the search's own, and may not be its lowest.", "check_against_measurements": {"summary": "The works were compared with published values for 30 pairs. The 6 pairs of solid elements, whose values rest on estimated surface energies, were 0.27 J/m² off (root mean square), but the 24 of a metal on a carbide, nitride or boride, mostly measured as liquid drops and then raised by 28% (the median by which the solid metals' calculated surface energies exceed their liquids' measured surface tensions), were 1.3 J/m² too high on average, and their differences hardly beat predicting none (1.15 against 1.26 J/m²). The work functions of 41 faces, nearly all of elements, were 0.31 eV off, and 0.11 eV too low on average. Works between other compounds, and the distance, are unchecked. About a fifth of the library was added after this comparison: most of its magnets, ordered alloys and semimetals, every crystal of over 24 atoms, and those with Pr, Nd or a noble gas.", "properties": {"work of separation": {"bar": "missed, with an error in a change of 1.18 J/m², against a bar of 0.45 and 1.44 for predicting no change", "least_change_taken_as_resolved": "1.45 J/m²"}, "contact potential": {"bar": "missed, with an error in a change of 0.41 eV, against a bar of 0.30 and 0.82 for predicting no change", "least_change_taken_as_resolved": "0.45 eV"}}}, "warnings": ["Nothing tests how far the two crystals would react in time, or whether this interface could be grown. Other faces, endings or oxygen contents can give very different values."], "caution": "Some of these results are doubtful; see the notes after them.", "substrate": {"formula": "NbAs", "space_group": "I4_1md", "lattice_lengths_A": [3.454, 3.454, 11.718], "face": "(001)", "cells_in_the_ending": 1, "outer_planes_before_relaxing": "Nb, As at 1.0 Å, Nb at 2.9 Å", "on_the_relaxed_bare_face": "each element's outermost atom lies at a depth of 0.0 Å for As and 1.0 Å for Nb", "bare_work_function_eV": 4.47}, "film": {"formula": "Cu3Sn", "space_group": "Pmmn", "lattice_lengths_A": [4.282, 5.459, 4.757], "face": "(001)", "cells_in_the_ending": 1, "outer_planes_before_relaxing": "CuSn, Cu₂ at 0.9 Å, Cu₂ at 2.4 Å", "on_the_relaxed_bare_face": "each element's outermost atom lies at a depth of 0.0 Å for Sn and 0.4 Å for Cu", "note": "The lattice lengths are the unstrained crystal's, and the bare levels the strained film's.", "bare_work_function_eV": 4.56}, "fit": "4 cells of Cu₃Sn(001) on 8 of NbAs(001), with [1-10] along [010], in 95.4 Å² and 160 atoms; the film is strained by +2.6% and −0.6% in the plane and −1.2% along its normal", "values": {"work_of_separation_J_per_m2": 1.32, "shortest_distance_across_A": 2.55, "contact_potential_eV": 0.1}, "standard_errors": {}, "definitions": {"work_of_separation_J_per_m2": "The energy to part the interface into two relaxed slabs, with the film still strained.", "shortest_distance_across_A": "The shortest distance between an atom of the substrate and one of the film.", "contact_potential_eV": "The film's work function less the substrate's, on the bare faces that join."}, "search": ["the learned potential PET-MAD, with D3's dispersion, relaxed 32 placings, and has a work of separation of 3.40 J/m² for this one, against its own bare slabs", "NbAs ends, before relaxing and in one cell of its face, in Nb, As at 1.0 Å, Nb at 2.9 Å", "Cu₃Sn ends, before relaxing and in one cell of its face, in CuSn, Cu₂ at 0.9 Å, Cu₂ at 2.4 Å"], "other_endings": [], "bonding": "shortest distance across 2.55 Å (Cu–As, the film's atom first); contacts within 1.17 times their covalent radii and 0.7 Å of both atoms' shortest: Cu–As 1.0 per nm² at 2.55 Å, Cu–Nb 22.0 per nm² at 2.56–3.41 Å, Sn–Nb 9.4 per nm² at 2.73–3.34 Å", "structure": {"cell_A": [[-6.907, 0.0, 0.0], [-3.454, -13.814, 0.0], [0.0, 0.0, 38.4]], "symbols": "As Nb As Nb As Nb As Nb As Nb As Nb As Nb As Nb As Nb As Nb As Nb As Nb As Nb As Nb As Nb As Nb As Nb As Nb As Nb As Nb As Nb As Nb As Nb As Nb As Nb As Nb As Nb As Nb As Nb As Nb As Nb As Nb Sn Cu Cu Cu Cu Cu Cu Sn Sn Cu Cu Cu Cu Cu Cu Sn Sn Cu Cu Cu Cu Cu Cu Sn Sn Cu Cu Cu Cu Cu Cu Sn Sn Cu Cu Cu Cu Cu Cu Sn Sn Cu Cu Cu Cu Cu Cu Sn Sn Cu Cu Cu Cu Cu Cu Sn Sn Cu Cu Cu Cu Cu Cu Sn Sn Cu Cu Cu Cu Cu Cu Sn Sn Cu Cu Cu Cu Cu Cu Sn Sn Cu Cu Cu Cu Cu Cu Sn Sn Cu Cu Cu Cu Cu Cu Sn", "substrate_atoms": 64, "positions_from_the_learned_potential_A": [[-5.18, -8.64, 7.12], [-6.91, -10.37, 8.04], [-6.91, -8.64, 10.04], [-5.18, -10.37, 11.02], [-6.9, -10.36, 12.98], [-5.18, -8.64, 13.93], [-5.24, -6.87, 15.82], [-3.47, -8.5, 16.81], [-5.18, -5.19, 7.12], [-6.91, -6.91, 8.04], [-6.91, -5.19, 10.04], [-5.18, -6.91, 11.02], [-6.91, -6.92, 12.96], [-5.18, -5.17, 13.91], [-5.09, -3.49, 15.9], [-3.42, -5.31, 16.86], [-5.18, -1.73, 7.12], [-6.91, -3.46, 8.04], [-6.91, -1.73, 10.04], [-5.18, -3.46, 11.02], [-6.91, -3.45, 12.97], [-5.18, -1.73, 13.94], [-8.66, -13.81, 15.87], [-3.49, -1.68, 16.86], [-8.64, -8.64, 7.12], [-3.45, -10.37, 8.04], [-3.45, -8.64, 10.04], [-8.63, -10.37, 11.02], [-3.45, -10.36, 12.97], [-8.63, -8.64, 13.93], [-8.55, -6.93, 15.88], [-6.84, -8.68, 16.79], [-1.73, -5.19, 7.12], [-3.45, -6.91, 8.04], [-3.45, -5.19, 10.04], [-8.63, -6.91, 11.02], [-3.46, -6.92, 12.97], [-1.74, -5.2, 13.91], [-1.9, -3.46, 15.79], [-7.0, -5.04, 16.72], [-1.73, -1.73, 7.12], [-3.45, -3.46, 8.04], [-3.45, -1.73, 10.04], [-1.73, -3.46, 11.02], [-3.46, -3.45, 12.95], [-1.73, -1.72, 13.91], [-1.71, -0.01, 15.86], [-6.94, -1.85, 16.64], [-5.18, -12.09, 7.12], [-3.45, -0.01, 8.04], [-6.91, -12.09, 10.04], [-1.73, -0.01, 11.02], [-6.91, -13.8, 12.97], [-5.17, -12.08, 13.94], [-5.07, -10.35, 15.89], [-3.43, -12.11, 16.9], [-8.64, -12.09, 7.12], [-6.91, -0.01, 8.04], [-3.45, -12.09, 10.04], [-5.18, -0.01, 11.02], [-10.35, -13.81, 12.97], [-8.63, -12.08, 13.94], [-8.66, -10.34, 15.91], [-6.85, -12.05, 16.69], [-6.85, -9.72, 31.28], [-9.0, -11.45, 30.88], [-4.46, -10.58, 30.39], [-2.33, -8.88, 30.39], [-3.23, -12.34, 28.86], [-7.88, -10.56, 28.86], [-8.14, -8.0, 28.25], [-3.39, -9.73, 28.05], [-6.85, -9.72, 26.53], [-9.01, -11.45, 26.37], [-4.46, -10.58, 25.68], [-2.33, -8.86, 25.68], [-3.19, -12.31, 24.21], [-7.91, -10.58, 24.2], [-8.16, -7.98, 23.51], [-3.39, -9.73, 23.42], [-6.85, -9.67, 21.81], [-9.0, -11.38, 21.59], [-4.52, -10.64, 21.19], [-2.33, -8.78, 21.18], [-3.18, -12.59, 19.6], [-7.55, -10.6, 19.23], [-8.13, -8.15, 19.0], [-3.2, -10.03, 19.07], [-4.26, -13.18, 31.28], [-2.96, -1.09, 30.88], [-5.32, -0.22, 30.39], [-6.64, -12.33, 30.39], [-4.09, -1.98, 28.86], [-1.83, -0.2, 28.86], [-5.55, -11.45, 28.25], [-7.71, -13.18, 28.05], [-4.26, -13.18, 26.53], [-2.96, -1.09, 26.37], [-5.32, -0.22, 25.68], [-6.64, -12.32, 25.68], [-4.06, -1.95, 24.21], [-1.87, -0.22, 24.2], [-5.56, -11.43, 23.53], [-7.72, -13.15, 23.43], [-4.3, -13.23, 21.85], [-2.96, -1.05, 21.72], [-5.33, -0.28, 21.21], [-6.64, -12.24, 21.16], [-4.02, -2.09, 19.59], [-1.5, -0.17, 18.42], [-5.37, -11.58, 18.94], [-7.58, -13.35, 19.01], [-5.12, -2.82, 31.28], [-7.27, -4.55, 30.88], [-2.73, -3.67, 30.39], [-0.6, -1.97, 30.39], [-1.5, -5.43, 28.86], [-6.15, -3.66, 28.86], [-6.42, -1.09, 28.25], [-1.67, -2.82, 28.05], [-5.12, -2.82, 26.53], [-7.28, -4.54, 26.37], [-2.73, -3.68, 25.68], [-0.6, -1.95, 25.68], [-1.47, -5.41, 24.21], [-6.19, -3.68, 24.2], [-6.4, -1.09, 23.53], [-1.64, -2.8, 23.43], [-5.15, -2.88, 21.81], [-7.29, -4.56, 21.61], [-2.65, -3.56, 21.19], [-0.61, -1.96, 21.03], [-1.44, -5.57, 19.28], [-6.15, -3.71, 19.33], [-6.21, -1.16, 19.0], [-1.66, -2.97, 18.78], [-2.53, -6.27, 31.28], [-4.68, -8.0, 30.88], [-7.05, -7.12, 30.39], [-4.92, -5.42, 30.39], [-5.82, -8.89, 28.86], [-3.56, -7.11, 28.86], [-3.83, -4.54, 28.25], [-5.98, -6.27, 28.05], [-2.53, -6.27, 26.53], [-4.69, -8.0, 26.37], [-7.05, -7.13, 25.68], [-4.92, -5.41, 25.68], [-5.78, -8.86, 24.21], [-3.6, -7.13, 24.2], [-3.82, -4.55, 23.53], [-6.0, -6.29, 23.41], [-2.54, -6.2, 21.77], [-4.69, -8.0, 21.64], [-7.07, -7.12, 21.06], [-5.02, -5.49, 21.12], [-5.63, -8.98, 19.36], [-3.43, -7.16, 19.36], [-3.79, -4.54, 19.26], [-5.83, -6.45, 18.8]], "relaxed_positions_A": [[-5.18, -8.64, 7.12], [-6.91, -10.37, 8.04], [-6.91, -8.64, 10.04], [-5.18, -10.37, 11.02], [-6.9, -10.37, 12.98], [-5.17, -8.65, 13.94], [-5.22, -6.88, 15.87], [-3.46, -8.52, 16.86], [-5.18, -5.19, 7.12], [-6.91, -6.91, 8.04], [-6.91, -5.19, 10.04], [-5.18, -6.91, 11.02], [-6.9, -6.92, 12.96], [-5.18, -5.18, 13.93], [-5.12, -3.49, 15.93], [-3.42, -5.28, 16.92], [-5.18, -1.73, 7.12], [-6.91, -3.46, 8.04], [-6.91, -1.73, 10.04], [-5.18, -3.46, 11.02], [-6.91, -3.46, 12.97], [-5.18, -1.73, 13.95], [-8.67, -13.82, 15.93], [-3.52, -1.68, 16.91], [-8.64, -8.64, 7.12], [-3.45, -10.37, 8.04], [-3.45, -8.64, 10.04], [-8.63, -10.37, 11.02], [-3.44, -10.36, 12.98], [-8.63, -8.64, 13.95], [-8.57, -6.93, 15.92], [-6.84, -8.68, 16.87], [-1.73, -5.19, 7.12], [-3.45, -6.91, 8.04], [-3.45, -5.19, 10.04], [-8.63, -6.91, 11.02], [-3.45, -6.92, 12.97], [-1.73, -5.2, 13.92], [-1.88, -3.46, 15.84], [-6.99, -5.07, 16.77], [-1.73, -1.73, 7.12], [-3.45, -3.46, 8.04], [-3.45, -1.73, 10.04], [-1.73, -3.46, 11.02], [-3.46, -3.46, 12.96], [-1.73, -1.73, 13.93], [-1.71, -0.01, 15.89], [-6.94, -1.83, 16.73], [-5.18, -12.09, 7.12], [-3.45, -0.01, 8.04], [-6.91, -12.09, 10.04], [-1.73, -0.01, 11.02], [-6.91, -13.81, 12.98], [-5.17, -12.08, 13.95], [-5.09, -10.35, 15.94], [-3.43, -12.11, 16.94], [-8.64, -12.09, 7.12], [-6.91, -0.01, 8.04], [-3.45, -12.09, 10.04], [-5.18, -0.01, 11.02], [-10.35, -13.81, 12.97], [-8.63, -12.09, 13.96], [-8.64, -10.34, 15.95], [-6.86, -12.06, 16.76], [-6.85, -9.74, 31.39], [-9.0, -11.47, 30.98], [-4.46, -10.59, 30.5], [-2.33, -8.89, 30.49], [-3.23, -12.35, 28.97], [-7.88, -10.57, 28.96], [-8.14, -8.01, 28.35], [-3.39, -9.74, 28.16], [-6.85, -9.73, 26.64], [-9.01, -11.46, 26.48], [-4.46, -10.6, 25.79], [-2.33, -8.87, 25.79], [-3.19, -12.33, 24.31], [-7.92, -10.6, 24.31], [-8.16, -8.0, 23.63], [-3.4, -9.74, 23.5], [-6.86, -9.69, 21.91], [-9.0, -11.39, 21.66], [-4.53, -10.65, 21.25], [-2.32, -8.78, 21.23], [-3.21, -12.59, 19.64], [-7.56, -10.59, 19.31], [-8.15, -8.13, 19.05], [-3.21, -10.03, 19.13], [-4.26, -13.19, 31.39], [-2.96, -1.1, 30.98], [-5.32, -0.23, 30.5], [-6.64, -12.34, 30.49], [-4.09, -1.99, 28.97], [-1.83, -0.21, 28.96], [-5.55, -11.46, 28.35], [-7.71, -13.19, 28.16], [-4.26, -13.19, 26.64], [-2.96, -1.1, 26.48], [-5.32, -0.24, 25.79], [-6.65, -12.33, 25.79], [-4.06, -1.97, 24.31], [-1.87, -0.24, 24.31], [-5.55, -11.46, 23.64], [-7.72, -13.17, 23.51], [-4.3, -13.25, 21.93], [-2.97, -1.07, 21.79], [-5.33, -0.27, 21.28], [-6.63, -12.26, 21.24], [-4.06, -2.1, 19.64], [-1.51, -0.14, 18.43], [-5.4, -11.56, 19.01], [-7.6, -13.34, 19.07], [-5.12, -2.83, 31.39], [-7.28, -4.56, 30.98], [-2.73, -3.68, 30.5], [-0.6, -1.98, 30.49], [-1.5, -5.45, 28.97], [-6.15, -3.67, 28.96], [-6.42, -1.1, 28.35], [-1.67, -2.83, 28.16], [-5.12, -2.83, 26.64], [-7.28, -4.56, 26.48], [-2.73, -3.69, 25.79], [-0.6, -1.97, 25.79], [-1.47, -5.42, 24.31], [-6.19, -3.69, 24.31], [-6.4, -1.09, 23.66], [-1.64, -2.81, 23.52], [-5.15, -2.89, 21.91], [-7.29, -4.59, 21.71], [-2.66, -3.59, 21.26], [-0.62, -2.0, 21.12], [-1.46, -5.56, 19.37], [-6.18, -3.7, 19.44], [-6.24, -1.15, 19.1], [-1.68, -2.97, 18.82], [-2.53, -6.28, 31.39], [-4.69, -8.01, 30.98], [-7.05, -7.14, 30.5], [-4.92, -5.43, 30.49], [-5.82, -8.9, 28.97], [-3.56, -7.12, 28.96], [-3.83, -4.55, 28.35], [-5.98, -6.28, 28.16], [-2.53, -6.28, 26.64], [-4.69, -8.01, 26.48], [-7.05, -7.14, 25.79], [-4.92, -5.42, 25.79], [-5.78, -8.87, 24.31], [-3.6, -7.14, 24.31], [-3.83, -4.55, 23.64], [-6.0, -6.3, 23.5], [-2.54, -6.22, 21.87], [-4.69, -8.02, 21.73], [-7.06, -7.15, 21.12], [-5.01, -5.51, 21.2], [-5.65, -8.97, 19.44], [-3.46, -7.16, 19.44], [-3.82, -4.54, 19.34], [-5.84, -6.43, 18.86]], "largest_force_eV_per_A": 0.022}, "notes_on_the_results": {"warnings": ["The joined cell has rearranged, moving an atom of Cu in Cu₃Sn by 1.2 Å, and another search could end elsewhere.", "The crystals have begun to react or mix, and the values include that. These atoms have lost at least half of their shortest bonds to their own crystal, and are bonded to the other: 1 Cu of Cu₃Sn (from Cu to As).", "Alone, the slab of NbAs has rearranged, moving an atom of Nb by 2.1 Å. Its bare levels are that slab's, and the work is measured against it.", "The new slab is one more start, and not a search of the face's reconstructions, and the second joined cell is one more placing. A lower joined cell would have a higher work, and could have another line-up and dipole. The comparison with measurements had each search's own bare slabs and joined cell, so it doesn't test a work that is found this way."]}, "run_times": ["structure search with the learned potential PET-MAD and D3 (160 atoms): 195 s on 16 vCPUs (AMD EPYC).", "r²SCAN+rVV10 relaxation of a slab in our DFT code, 3 runs (64 to 160 atoms): 145 to 1,225 s each on 16 vCPUs (AMD EPYC).", "r²SCAN+rVV10 single point of a slab in our DFT code, 3 runs (64 to 160 atoms): 68 to 475 s each on 16 vCPUs (AMD EPYC).", "r²SCAN+rVV10 single point of a slab in our DFT code, 3 runs (96 to 160 atoms): 76 to 322 s each on 16 vCPUs (AMD EPYC).", "r²SCAN+rVV10 single point of a slab in our DFT code, 2 runs (64 atoms): 153 to 155 s each on 8 vCPUs (Intel Xeon).", "r²SCAN+rVV10 relaxation of a slab in our DFT code (64 atoms): 112 s on 16 vCPUs (AMD EPYC).", "search of a film's placings with the learned potential PET-MAD and D3 (160 atoms): 104 s on 16 vCPUs (AMD EPYC).", "r²SCAN+rVV10 relaxation of a slab in our DFT code (160 atoms): 427 s on 32 vCPUs (Intel Xeon)."]}